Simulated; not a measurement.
{"formula": "La2Ag4Ga3Al", "space_group": "P-4m2", "property": "electric field gradients and quadrupole couplings", "method": {"name": "r²SCAN", "program": "dft", "known_error": "In our tests on 74 crystals, 83 quadrupole couplings of various elements lay typically 10% from the measured ones, and within 25% four times in five, though small ones can be far off."}, "notes": ["The gradients are for atoms at rest. Vzz is the tensor's principal value of largest size. A coupling is the size of eQVzz/h, for the isotope's tabulated quadrupole moment Q (Stone, IAEA, INDC(NDS)-0833, 2021). A site's number counts its element's sites in the structure's order."], "values": {"sites": {"La": {"Vzz_1e21_V_per_m2": 5.31, "asymmetry": 0.3, "isotope": "139La", "quadrupole_coupling_size_MHz": 26.5, "highest_NQR_line_MHz": 5.62}, "Ag1": {"Vzz_1e21_V_per_m2": -2.12, "asymmetry": 0.0}, "Ag2": {"Vzz_1e21_V_per_m2": -2.08, "asymmetry": 0.0}, "Ag3": {"Vzz_1e21_V_per_m2": 1.08, "asymmetry": 0.33}, "Ga1": {"Vzz_1e21_V_per_m2": -3.72, "asymmetry": 0.0, "isotope": "69Ga", "quadrupole_coupling_size_MHz": 15.4, "highest_NQR_line_MHz": 7.7}, "Ga2": {"Vzz_1e21_V_per_m2": 1.46, "asymmetry": 0.03, "isotope": "69Ga", "quadrupole_coupling_size_MHz": 6.04, "highest_NQR_line_MHz": 3.02}, "Al": {"Vzz_1e21_V_per_m2": -1.76, "asymmetry": 0.0, "Vzz_axis": "along c", "isotope": "27Al", "quadrupole_coupling_size_MHz": 6.24, "highest_NQR_line_MHz": 1.87}}}, "structure": {"cell": {"a": 4.411, "c": 10.875}, "sites": [["La", "2g", 0, 0.5, 0.249], ["Ag", "1a", 0, 0, 0], ["Ag", "1b", 0.5, 0.5, 0], ["Ag", "2g", 0, 0.5, 0.6302], ["Ga", "1c", 0.5, 0.5, 0.5], ["Ga", "2g", 0, 0.5, 0.8655], ["Al", "1d", 0, 0, 0.5]], "relaxed_in": "r²SCAN", "starting_structure": "a calculated one from the Alexandria database"}, "ground_state": {"method": "r²SCAN", "program": "dft", "energy_above_hull_meV_per_atom": 60, "magnetic_order": "none"}, "notes_on_the_results": {"notes": ["By Löwdin's projections, Al's p orbital along the axis of Vzz holds 0.91 electrons, and the two across it 0.73 each on average. These counts move charge from anions to cations, so they compare only between sites with like neighbours, and to about 0.03 electron. In our tests an imbalance of under 0.2 electron followed the gradient poorly.", "At La, Ag1, Ag2, Ag3, Ga1 and Ga2, a coarser mesh of k-points may change the gradient by up to a quarter, or by 0.04 × 10²¹ V/m² where it is small."]}, "run_times": {"this_property": ["r²SCAN single point with electric field gradients (10 atoms, 1,960 k-points): 35 s on 16 vCPUs (AMD EPYC).", "r²SCAN single point with electric field gradients (10 atoms, 864 k-points): 67 s on 4 vCPUs (AMD EPYC).", "r²SCAN single point (10 atoms, 384 k-points): 49 s on 4 vCPUs (AMD EPYC).", "Together these used 17 vCPU-minutes."]}}